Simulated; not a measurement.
{"formula": "RbNp2S4", "space_group": "P2/m", "property": "band gap", "method": {"name": "HSE06, without phonons or spin–orbit coupling", "program": "dft", "known_error": "We have no test on such magnets, and in our tests on four magnetic dioxides of actinides HSE06 missed the measured gap by 0.3 eV on average."}, "notes": ["The least direct gap is taken within one spin.", "HSE06 with spin–orbit coupling isn't set up here for magnets.", "Spin–orbit coupling, which is left out, splits a partly filled f shell, and may change this gap markedly.", "Coordinates of k are in the reciprocal axes of the conventional cell.", "The remaining notes are on the crystal's structure and ground state.", "A partly filled 5f shell has several states in r²SCAN, and a calculation can end in one that is up to 0.1 eV per atom above the lowest, with another gap and another ranking of the magnetic orders.", "The ground state's moments on neptunium are the spins alone, without the orbital moments that spin–orbit coupling brings. The real moments on neptunium, and their order, may be quite different, or they may vanish.", "r²SCAN puts the filled 5f levels of neptunium too high and the empty ones too low, which can close a gap, and then makes its magnetic order unreliable.", "r²SCAN+rVV10 can give a metal moments that are too large, or that the real one lacks, and can choose the wrong order."], "caution": "The crystal's structure or ground state is in some doubt; see the notes after the results.", "values": {"band_gap_eV": 0.64, "gap_type": "indirect", "valence_top_at": "Γ", "conduction_bottom_at": "zone-boundary point k = (0, 0.5, 0)", "least_direct_gap_eV": 1.03, "least_direct_gap_at": "zone-boundary point k = (0.5, 0, −0.5)", "band_gap_with_spin_orbit_eV": null}, "structure": {"cell": {"a": 7.02, "b": 4.086, "c": 8.112, "beta": 106.89}, "sites": [["Rb", "1a", 0, 0, 0], ["Np", "1f", 0, 0.5, 0.5], ["Np", "1g", 0.5, 0, 0.5], ["S", "2m", 0.2214, 0, 0.6831], ["S", "2n", 0.2636, 0.5, 0.313]], "relaxed_in": "r²SCAN+rVV10", "starting_structure": "a calculated one from the Alexandria database"}, "ground_state": {"method": "r²SCAN+rVV10", "program": "dft", "energy_above_hull_meV_per_atom": 37, "band_gap_eV": 0.0, "band_gap_with_spin_orbit_eV": 0.0, "magnetic_order": "ferromagnetic", "kind_of_order_is_decided_in_this_method": false}, "notes_on_the_results": {"notes": ["Both edges belong to the majority spin.", "The structure was relaxed as a metal's, since r²SCAN+rVV10 leaves it no gap.", "The remaining notes are on the crystal's structure and ground state.", "The magnetic order is undecided, since the lowest states are too close to rank with confidence."]}, "run_times": {"this_property": ["HSE06 single point with band energies, with its SCF unconverged, 2 runs (7 atoms, 72 k-points, bands at 5 k-points, spin-polarised): 82 s to 1.9 min each on 16 vCPUs (Intel Xeon).", "PBEsol+U single point, 2 runs (7 atoms, 12 k-points, spin-polarised): 10 to 58 s each on 4 vCPUs (Intel Xeon).", "PBEsol+U search for the lowest filling of the orbitals (7 atoms, 12 k-points, spin-polarised, light settings): 63 s on 4 vCPUs (Intel Xeon).", "HSE06 single point with band energies (7 atoms, 72 k-points, bands at 5 k-points, spin-polarised): 9.0 min on 16 vCPUs (Intel Xeon).", "Together these used 3.4 vCPU-hours."]}}